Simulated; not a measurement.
{"formula": "EuI3O9", "space_group": "P2_1/c", "property": "band gap", "method": {"name": "HSE06, without phonons or spin–orbit coupling", "program": "dft", "known_error": "We have no test on trivalent europium, whose empty 4f level may set the gap, and in our tests on three chalcogenides of divalent europium, whose gaps start from 4f levels, HSE06 was 1 to 1.5 eV narrower than the measured gap."}, "notes": ["Spin–orbit coupling, which is left out, splits a partly filled f shell, and may change this gap markedly.", "Coordinates of k are in the reciprocal axes of the conventional cell.", "The remaining notes are on the crystal's structure and ground state.", "r²SCAN puts Eu's filled 4f levels too high, which narrows the gap of a compound of divalent Eu or closes it, and its volume can be 5% too small. It also binds trivalent Eu too weakly, by about 0.6 eV for each Eu atom beyond its usual error, in our test against measurement.", "r²SCAN can choose the wrong magnetic order, or give one to a crystal that really has none."], "caution": "The crystal's structure or ground state is in some doubt; see the notes after the results.", "values": {"band_gap_eV": 2.68, "gap_type": "direct", "valence_top_at": "Γ", "conduction_bottom_at": "Γ", "least_direct_gap_eV": 2.68, "band_gap_with_spin_orbit_eV": null}, "structure": {"cell": {"a": 8.784, "b": 5.913, "c": 16.7, "beta": 114.64}, "sites": [["Eu", "4e", 0.1385, 0.2295, 0.098], ["I", "4e", 0.0698, 0.1836, 0.3506], ["I", "4e", 0.3587, 0.6419, 0.5221], ["I", "4e", 0.4176, 0.5962, 0.8001], ["O", "4e", 0.0638, 0.0575, 0.702], ["O", "4e", 0.0964, 0.6086, 0.6705], ["O", "4e", 0.0948, 0.088, 0.4594], ["O", "4e", 0.1319, 0.594, 0.4898], ["O", "4e", 0.3347, 0.5941, 0.8833], ["O", "4e", 0.3449, 0.1821, 0.2555], ["O", "4e", 0.3603, 0.0876, 0.9469], ["O", "4e", 0.3662, 0.0061, 0.6323], ["O", "4e", 0.4016, 0.0266, 0.1201]], "relaxed_in": "r²SCAN", "starting_structure": "a calculated one from the Materials Project"}, "ground_state": {"method": "r²SCAN", "program": "dft", "energy_above_hull_meV_per_atom": 0, "band_gap_eV": 0.39, "band_gap_with_spin_orbit_eV": 0.42, "magnetic_order": "ferromagnetic", "kind_of_order_is_decided_in_this_method": false}, "notes_on_the_results": {"notes": ["Both edges belong to the majority spin.", "The conduction bands are as low at the zone-boundary point k = (0.5, 0, 0), to within 0.01 eV.", "HSE06 with spin–orbit coupling isn't set up here for magnets. The change that the coupling makes in r²SCAN would leave a gap of 2.71 eV, but what it does to this partly filled shell there needn't hold in HSE06.", "The remaining notes are on the crystal's structure and ground state.", "Its Eu has a moment of about 6 μB, which marks it as trivalent, or nearly so. The real trivalent ion has no moment in its ground state, since its orbital moment, which is left out here, cancels its spin. r²SCAN also puts its one empty majority-spin 4f level at or just above the Fermi level, which closes any real gap or makes it far too narrow.", "The magnetic order is undecided, since the lowest states are too close to rank with confidence.", "The ground state's band edges weren't searched for again with spin–orbit coupling, so its gap with that may be too wide."]}, "run_times": {"this_property": ["HSE06 single point with band energies (52 atoms, 8 k-points, bands at 4 k-points, spin-polarised): 2.0 min on 32 vCPUs (AMD EPYC)."]}}